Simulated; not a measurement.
{"material": "amorphous SiO₂/largely crystalline HfO₂ with an oxide layer of 75% Ti and 25% Sn", "family": "dipole layers between amorphous silica and largely crystalline hafnia", "design": {"dopant": "Sn", "codopant": "Ti", "share": 75}, "added_cations_1e14_per_cm2": {"Sn": 1.81, "Ti": 5.44}, "method": "Learned potentials made this structure. NEP89 quenched the two films, and PET-MAD relaxed them, and then, with every mass set to 25 u, melted the middle of the stack at 5000 K, held it at 3200 K for 4.5 ps, cooled it to 1400 K in 9 ps and then to 100 K, and relaxed it. r²SCAN at 500 eV (PAW, Γ point, dipole correction) then relaxed it for up to 12 steps, towards 0.12 eV/Å. Atoms tagged 0 stayed where the potentials put them, and those tagged 2 moved as one body. The undoped stacks' and crystalline oxides' values were calculated beforehand in the DFT code, with the same PAW files. A threshold shift is the vacuum step of a blank, which is the same stack with a layer of HfO₂, less this stack's.", "check_against_measurements": "This method missed its check: for six elements, differences between mean shifts were 0.32 V off, where 0.25 was allowed and predicting no change gives 0.44. That supports a large change's direction, and not its size. The other quantities are unchecked. No measured shift was compared for Sn. Measured with Ti alone, in other stacks: about +0.25 V for 1 nm of its oxide (Maeng et al., Applied Physics Letters 96, 082905, 2010).", "limits": "There is no silicon channel, gate metal or fixed charge, and the layer was put at the interface by hand. The potentials have no explicit long-range electrostatics. PET-MAD's energies favour large dipoles more than r²SCAN's do, so it probably exaggerates differences between layers. The slab's free faces can set its gap. The melt's height is fixed by an assumed volume for each oxide, which the added thickness mostly repeats.", "note": "This is one small glass. Its step scatters from glass to glass by 0.6 to 1.2 V, depending on the layer, so only the mean of many is a prediction. A state's shares are as the DFT code divides it among the atoms, and another division would give other shares.", "zero_of_the_shifts": "The blank only adds HfO₂ to HfO₂, which should shift nothing, yet its vacuum step lies 0.26 ± 0.05 V from that of the stack with no layer, for an unknown cause. So the zero of these shifts is unsure by about that much, and those from the blank were mostly more negative than the measured ones. This layer's mean shift is negative from the blank and positive from the stack with no layer, so the calculation doesn't show which way it moves a threshold.", "threshold_shift_of_all_cells_V": {"mean": -0.15, "standard_error": 0.065, "cells": 123, "mean_from_the_stack_with_no_layer": 0.126}, "r2SCAN": {"vacuum_step_hafnia_less_silica_eV": -1.608, "slab_gap_eV": 3.315, "highest_filled_state_shares": {"O": 0.94, "Si": 0.0, "Hf": 0.06, "Sn": 0.0, "Ti": 0.0}, "lowest_empty_state_shares": {"O": 0.23, "Si": 0.01, "Hf": 0.02, "Sn": 0.03, "Ti": 0.72}, "threshold_shift_V": -0.052, "largest_force_left_eV_per_angstrom": 0.885, "dopants": {"Sn": {"effective_coordination_number": 4.82, "oxygen_bond_angstrom": 1.995, "share_of_its_oxygens_on_Si": 0.56, "share_of_its_oxygens_on_Hf": 0.11}, "Ti": {"effective_coordination_number": 4.27, "oxygen_bond_angstrom": 1.863, "share_of_its_oxygens_on_Si": 0.32, "share_of_its_oxygens_on_Hf": 0.5}}, "Si_O_Si_bridges": 41, "oxygens_on_one_Si": 14, "O_O_bonds": 0}, "structure_from_the_learned_potentials": {"cell_angstrom": [10.5, 10.5, 29.0], "elements": "O O O O O O Si O O O O Si O Si O O O O O O Si Si O O O Si O O Si Si O O Si O O O Si Si O O O Si O Si O Si O O O O O Si Si Si O O Si Si O Si O Si O Si O O O Si O O O Si O Hf Hf O O Hf O Hf Hf O O Hf O O Hf O O O O O Hf Hf Hf O O O O O O Hf O Hf O O O Hf O Hf O Hf Hf Hf O O Hf O O O O O O Hf O O O O O O O O Hf O O O Hf Hf O O Hf Hf O O O Sn O Ti Ti Ti O Ti Sn O O O Ti O O O O O O O Ti O O O", "tags": "011100101001001010101011100101000010110010110100011001110010010011011101122211221122222221111111222122221222111221111121211112221121122121222111111111111111111111111111", "positions_angstrom": [[5.513, 0.102, 5.568], [9.497, 0.478, 9.608], [8.459, 7.474, 11.948], [6.521, 7.084, 10.114], [1.048, 9.253, 6.331], [4.401, 6.578, 8.456], [4.364, 3.68, 9.712], [0.268, 1.223, 5.526], [7.417, 9.211, 14.46], [9.171, 1.807, 7.513], [7.974, 6.078, 5.398], [0.758, 3.31, 16.232], [6.774, 4.021, 6.377], [9.333, 6.546, 8.14], [7.905, 1.991, 11.057], [2.059, 8.61, 8.645], [3.841, 1.532, 17.98], [5.366, 3.629, 8.458], [9.174, 6.492, 9.723], [2.837, 3.448, 9.018], [5.215, 7.645, 9.395], [8.251, 4.642, 6.177], [3.731, 8.168, 14.189], [7.537, 5.024, 11.283], [0.417, 0.77, 18.429], [6.03, 10.327, 8.582], [4.247, 4.987, 6.414], [6.23, 0.283, 10.108], [10.263, 1.562, 8.665], [2.488, 8.418, 10.216], [8.074, 7.434, 7.585], [4.642, 2.486, 6.159], [9.298, 1.867, 5.892], [9.106, 3.44, 5.455], [10.411, 1.042, 11.873], [2.879, 0.58, 6.067], [6.301, 1.566, 11.132], [2.704, 5.562, 11.372], [4.71, 0.629, 8.041], [7.489, 8.835, 5.472], [6.122, 1.296, 12.719], [4.408, 0.924, 6.451], [2.061, 6.912, 10.711], [1.452, 0.501, 11.916], [7.22, 0.104, 7.528], [4.146, 6.699, 13.757], [5.75, 8.758, 8.344], [9.016, 5.047, 7.566], [2.831, 7.26, 6.51], [2.194, 1.734, 11.077], [1.823, 9.617, 11.088], [1.318, 0.357, 6.447], [1.547, 7.996, 7.237], [1.729, 3.049, 10.212], [4.322, 5.799, 15.168], [4.085, 5.01, 10.642], [7.268, 7.373, 6.152], [4.265, 6.544, 6.834], [8.286, 10.062, 11.933], [5.257, 3.793, 6.846], [1.049, 0.831, 7.984], [8.598, 9.825, 13.532], [5.643, 7.14, 6.192], [7.098, 10.354, 5.916], [5.138, 2.618, 10.688], [4.12, 8.386, 10.351], [0.276, 7.023, 7.52], [9.008, 0.764, 11.125], [5.471, 6.616, 12.87], [0.294, 2.835, 9.491], [8.124, 0.929, 5.254], [7.909, 6.538, 10.784], [2.11, 4.123, 20.047], [0.387, 1.827, 23.315], [0.388, 7.082, 23.313], [5.64, 2.98, 23.736], [7.557, 3.604, 14.264], [6.686, 9.421, 16.279], [9.141, 8.232, 23.738], [9.138, 9.667, 22.209], [0.268, 2.616, 19.69], [8.72, 7.069, 20.107], [2.132, 8.23, 23.739], [7.387, 7.084, 23.318], [7.387, 0.578, 21.728], [3.887, 0.578, 21.726], [2.138, 4.416, 22.216], [5.638, 8.231, 23.746], [9.138, 5.79, 23.687], [3.403, 6.705, 17.54], [5.868, 9.659, 20.103], [2.175, 10.185, 16.374], [2.211, 5.131, 18.16], [2.332, 0.142, 18.554], [7.134, 1.01, 19.709], [5.001, 3.588, 16.24], [7.391, 3.304, 21.922], [3.888, 5.829, 21.731], [0.391, 5.821, 21.734], [7.806, 8.416, 17.733], [0.389, 3.295, 21.924], [3.887, 7.08, 23.318], [5.635, 0.54, 23.683], [2.136, 9.665, 22.208], [7.436, 0.344, 17.81], [0.387, 8.545, 21.915], [2.14, 5.788, 23.688], [5.639, 4.42, 22.212], [2.12, 4.199, 15.939], [3.839, 2.794, 19.621], [0.698, 1.798, 15.636], [5.637, 9.668, 22.214], [9.141, 4.418, 22.215], [5.278, 5.746, 17.126], [7.963, 5.988, 14.025], [5.532, 6.913, 19.18], [3.501, 8.438, 16.177], [7.191, 5.277, 16.873], [2.136, 2.977, 23.744], [8.767, 0.877, 14.104], [3.888, 3.303, 21.927], [3.694, 9.129, 18.15], [2.188, 1.661, 19.934], [3.659, 7.803, 19.582], [9.422, 6.748, 15.704], [9.136, 0.537, 23.682], [3.888, 8.552, 21.929], [0.387, 0.571, 21.73], [0.39, 5.968, 17.789], [4.948, 3.868, 13.402], [7.386, 5.83, 21.734], [9.878, 4.002, 15.803], [7.172, 8.084, 19.58], [9.138, 2.979, 23.741], [5.636, 5.789, 23.686], [8.897, 1.885, 19.634], [7.388, 1.834, 23.311], [10.453, 6.422, 19.727], [7.387, 8.552, 21.927], [2.136, 0.535, 23.68], [3.886, 1.83, 23.312], [9.386, 10.036, 18.2], [2.332, 9.397, 20.148], [4.165, 4.435, 18.475], [8.625, 9.731, 20.056], [9.873, 6.968, 13.35], [3.573, 1.988, 14.939], [0.861, 0.07, 15.16], [3.882, 3.845, 14.866], [7.213, 1.84, 14.117], [5.736, 2.414, 19.99], [8.45, 5.134, 15.593], [6.574, 4.972, 12.997], [0.041, 8.36, 18.527], [5.544, 7.726, 16.443], [9.764, 4.453, 20.009], [0.097, 7.663, 16.738], [4.787, 10.138, 16.077], [0.929, 3.327, 17.881], [2.072, 6.642, 19.685], [10.011, 9.058, 13.724], [1.593, 7.707, 15.862], [1.637, 4.341, 11.205], [10.033, 9.596, 16.281], [4.66, 1.51, 16.222], [6.467, 1.32, 15.644], [2.95, 5.865, 12.948], [1.723, 0.266, 13.492]]}, "structure_after_r2SCAN": {"cell_angstrom": [10.5, 10.5, 29.0], "elements": "O O O O O O Si O O O O Si O Si O O O O O O Si Si O O O Si O O Si Si O O Si O O O Si Si O O O Si O Si O Si O O O O O Si Si Si O O Si Si O Si O Si O Si O O O Si O O O Si O Hf Hf O O Hf O Hf Hf O O Hf O O Hf O O O O O Hf Hf Hf O O O O O O Hf O Hf O O O Hf O Hf O Hf Hf Hf O O Hf O O O O O O Hf O O O O O O O O Hf O O O Hf Hf O O Hf Hf O O O Sn O Ti Ti Ti O Ti Sn O O O Ti O O O O O O O Ti O O O", "tags": "011100101001001010101011100101000010110010110100011001110010010011011101122211221122222221111111222122221222111221111121211112221121122121222111111111111111111111111111", "positions_angstrom": [[5.513, 0.102, 5.568], [9.498, 0.476, 9.602], [8.514, 7.428, 11.968], [6.527, 7.092, 10.142], [1.048, 9.253, 6.331], [4.401, 6.578, 8.456], [4.354, 3.68, 9.698], [0.268, 1.223, 5.526], [7.534, 9.244, 14.391], [9.171, 1.807, 7.513], [7.974, 6.078, 5.398], [0.741, 3.281, 16.195], [6.774, 4.021, 6.377], [9.333, 6.546, 8.14], [7.871, 2.05, 11.002], [2.059, 8.61, 8.645], [3.811, 1.508, 17.959], [5.366, 3.629, 8.458], [9.161, 6.49, 9.731], [2.837, 3.448, 9.018], [5.215, 7.65, 9.393], [8.251, 4.642, 6.177], [3.626, 8.159, 14.17], [7.526, 5.044, 11.364], [0.424, 0.74, 18.364], [6.03, 10.327, 8.582], [4.247, 4.987, 6.414], [6.237, 0.273, 10.106], [10.263, 1.562, 8.665], [2.49, 8.429, 10.209], [8.074, 7.434, 7.585], [4.642, 2.486, 6.159], [9.298, 1.867, 5.892], [9.106, 3.44, 5.455], [10.372, 1.043, 11.9], [2.879, 0.58, 6.067], [6.277, 1.573, 11.085], [2.676, 5.554, 11.358], [4.71, 0.629, 8.041], [7.489, 8.835, 5.472], [6.075, 1.249, 12.662], [4.408, 0.924, 6.451], [2.081, 6.929, 10.73], [1.431, 0.501, 11.901], [7.22, 0.104, 7.528], [4.04, 6.698, 13.728], [5.75, 8.758, 8.344], [9.016, 5.047, 7.566], [2.831, 7.26, 6.51], [2.158, 1.745, 11.08], [1.806, 9.628, 11.076], [1.318, 0.357, 6.447], [1.547, 7.996, 7.237], [1.717, 3.055, 10.196], [4.369, 5.777, 15.087], [4.077, 4.993, 10.666], [7.268, 7.373, 6.152], [4.265, 6.544, 6.834], [8.236, 10.162, 11.907], [5.257, 3.793, 6.846], [1.049, 0.831, 7.984], [8.6, 10.202, 13.484], [5.643, 7.14, 6.192], [7.098, 10.354, 5.916], [5.113, 2.621, 10.683], [4.122, 8.402, 10.344], [0.276, 7.023, 7.52], [8.988, 0.845, 11.076], [5.304, 6.673, 12.735], [0.273, 2.837, 9.498], [8.124, 0.929, 5.254], [7.914, 6.518, 10.781], [2.068, 4.087, 19.99], [0.353, 1.736, 23.257], [0.354, 6.99, 23.255], [5.606, 2.889, 23.679], [7.594, 3.803, 14.237], [6.668, 9.443, 16.308], [9.107, 8.14, 23.68], [9.104, 9.576, 22.151], [0.249, 2.559, 19.638], [8.734, 7.024, 20.075], [2.098, 8.138, 23.681], [7.353, 6.992, 23.26], [7.353, 0.486, 21.671], [3.852, 0.486, 21.669], [2.103, 4.325, 22.158], [5.604, 8.14, 23.688], [9.104, 5.698, 23.629], [3.405, 6.652, 17.429], [5.833, 9.55, 20.04], [2.208, 10.218, 16.349], [2.208, 5.104, 18.116], [2.318, 0.104, 18.548], [7.102, 0.958, 19.68], [4.93, 3.57, 16.244], [7.357, 3.212, 21.864], [3.853, 5.738, 21.673], [0.356, 5.729, 21.676], [7.824, 8.368, 17.654], [0.355, 3.203, 21.866], [3.853, 6.988, 23.26], [5.6, 0.448, 23.625], [2.102, 9.573, 22.15], [7.376, 0.304, 17.744], [0.353, 8.453, 21.857], [2.106, 5.696, 23.63], [5.605, 4.329, 22.154], [2.074, 4.192, 15.846], [3.808, 2.768, 19.604], [0.647, 1.785, 15.578], [5.603, 9.577, 22.156], [9.107, 4.327, 22.158], [5.287, 5.775, 17.183], [7.452, 6.178, 14.286], [5.533, 6.859, 19.054], [3.52, 8.438, 16.168], [7.232, 5.197, 16.921], [2.101, 2.885, 23.687], [8.559, 1.188, 14.069], [3.854, 3.211, 21.869], [3.688, 9.086, 18.135], [2.169, 1.615, 19.912], [3.645, 7.788, 19.596], [9.499, 6.693, 15.434], [9.102, 0.446, 23.624], [3.854, 8.46, 21.871], [0.353, 0.479, 21.672], [0.36, 5.942, 17.702], [5.083, 3.697, 13.454], [7.352, 5.739, 21.676], [9.821, 3.977, 15.869], [7.189, 8.025, 19.534], [9.104, 2.888, 23.684], [5.602, 5.698, 23.628], [8.879, 1.786, 19.541], [7.354, 1.742, 23.253], [10.43, 6.32, 19.701], [7.352, 8.46, 21.869], [2.102, 0.443, 23.622], [3.852, 1.738, 23.254], [9.377, 10.032, 18.164], [2.294, 9.324, 20.097], [4.15, 4.426, 18.468], [8.567, 9.666, 19.971], [8.778, 7.622, 13.863], [3.508, 1.999, 14.916], [0.892, 0.042, 15.152], [3.845, 3.85, 14.86], [6.935, 2.08, 14.056], [5.701, 2.352, 19.954], [8.363, 5.018, 15.583], [6.419, 5.069, 12.967], [0.039, 8.356, 18.472], [5.565, 7.737, 16.389], [9.745, 4.379, 19.913], [0.1, 7.619, 16.743], [4.803, 10.138, 16.074], [0.966, 3.29, 17.829], [2.059, 6.615, 19.593], [9.939, 9.288, 13.69], [1.587, 7.762, 15.903], [1.602, 4.352, 11.168], [10.007, 9.565, 16.23], [4.578, 1.518, 16.216], [6.384, 1.4, 15.586], [2.894, 5.775, 12.962], [1.715, 0.269, 13.48]]}, "run_times": ["melt and quench of 2 cells with the learned potential PET-MAD, 64 runs (168 atoms): 2,200 to 5,316 s each on 4 vCPUs (AMD EPYC, Intel Xeon).", "r²SCAN relaxation, 128 runs (168 atoms): 105 to 1,274 s each on 16 vCPUs (AMD EPYC, Intel Xeon).", "HSE06 single point, 4 runs (168 atoms): 670 to 1,073 s each on 16 vCPUs (AMD EPYC, Intel Xeon)."]}